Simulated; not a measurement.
{"formula": "Sc8Ta", "space_group": "I4/mmm", "property": "magnetic ground state among collinear orders", "method": {"name": "r²SCAN", "program": "dft", "known_error": "On metals with no moment on V to Ni or in an f shell in our tests, it told rightly whether a magnet has a net moment or is an antiferromagnet in 4 of 7, gave moments to 7 of 18 that have no magnetic order, and made weak magnets' moments several times too large. Its competing phases and elements may have used any of our builds. Put on one zero, their energies agreed within 0.13 meV per atom in nine of ten, but about one magnetic run in fifty ended in another state."}, "notes": ["The moments are spins alone, and a site's is that within a sphere whose radius is about 0.4 of its atom's shortest bond.", "A label such as Sc2 counts that element's sites, in the structure's order.", "The values with spin–orbit coupling rest on a further run, with no atom moved and the spins started along c. All the others leave it out."], "caution": "Some of these results are doubtful; see the notes after them.", "values": {"magnetic_order": "antiferromagnetic", "kind_of_order_is_decided_in_this_method": true, "net_moment_μB_per_formula_unit": 0.0, "site_moments_μB": {"Sc2": [0.37, -0.37]}, "with_spin_orbit": {"sizes_of_spin_moments_μB": {"Sc": {"from": 0.0, "to": 0.37}}}, "without_it_on_the_same_k_points": {"sizes_of_spin_moments_μB": {"Sc": {"from": 0.0, "to": 0.37}}}, "list_of_orders": [{"order": "the ground state's order (spins opposed in none of the Sc2–Sc2 pairs at 3.34 Å and all at 4.42 Å)", "energy_meV_per_magnetic_atom": -16.0}, {"order": "spins opposed in half of the Sc2–Sc2 pairs at 3.34 Å and half at 4.42 Å (0.2 μB on Sc)", "energy_meV_per_magnetic_atom": -3.4}, {"order": "parallel spins (0.1 μB on Sc)", "energy_meV_per_magnetic_atom": -2.3}, {"order": "no moments", "energy_meV_per_magnetic_atom": 0}]}, "structure": {"cell": {"a": 9.679, "c": 4.588}, "sites": [["Sc", "8h", 0.3429, 0.3429, 0], ["Sc", "8i", 0.3232, 0, 0], ["Ta", "2a", 0, 0, 0]], "relaxed_in": "r²SCAN", "starting_structure": "a calculated one from the Alexandria database"}, "ground_state": {"method": "r²SCAN", "program": "dft", "energy_above_hull_meV_per_atom": 121}, "notes_on_the_results": {"notes": ["By their coarse meshes of k-points, the list's energies can be several meV off.", "Spins are parallel out to 3.42 Å, and opposed in all of the Sc2–Sc2 pairs at 4.42 Å and in none at 4.59 Å. The spins form (100) layers 1.4 to 1.7 Å apart, three up and three down. DFT often gives a metal weak moments that the real one lacks, so this one's may not be real.", "This is the lowest state found from 11 collinear starts. The list's distances and energies, per magnetic atom, are from rougher runs with fewer k-points, on the structure relaxed from parallel spins. With the two compared states relaxed and with the full k-points, this state lies 16.8 meV per magnetic atom below the state without moments. The atoms that count as magnetic here are half of the Sc."]}}